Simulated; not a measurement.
{"formula": "MgVPd6", "space_group": "P4/mmm", "property": "plasma frequency and Fermi velocity", "method": {"name": "r²SCAN", "program": "The DFT code and BoltzTraP2 26.3.1", "known_error": "In our tests on 28 metals, its plasma frequencies missed the measured ones by 13% in the median and were mostly too high, most of all in the magnets Fe and FeSn, at 1.7 and 2.6 times the measured."}, "notes": ["BoltzTraP2 interpolated the bands from 585 irreducible k-points. The sums over the Fermi surface are at 300 K, without spin–orbit coupling. The plasma frequency is Drude's, unscreened. All electrons are taken to have one mean free path λ, which isn't calculated. Correlations that make electrons heavier are left out.", "These are the figures of the magnetic order that is given, and can change much with that order.", "The remaining notes are on the crystal's structure and ground state.", "r²SCAN can give a metal moments that are too large, or that the real one lacks, and can choose the wrong order."], "structure": {"cell": {"a": 3.896, "c": 7.802}, "sites": [["Mg", "1a", 0, 0, 0], ["V", "1b", 0, 0, 0.5], ["Pd", "1c", 0.5, 0.5, 0], ["Pd", "1d", 0.5, 0.5, 0.5], ["Pd", "4i", 0, 0.5, 0.259]], "relaxed_in": "r²SCAN", "starting_structure": "a calculated one from the Alexandria database"}, "values": {"plasma_frequency_eV": 3.35, "rms_fermi_velocity_1e5_m_per_s": 3.16, "resistivity_times_mean_free_path_1e-16_ohm_m2": 15.4, "lowest_plasma_frequency_eV": 2.4, "highest_plasma_frequency_eV": 3.74, "resistivity_times_mean_free_path_along_best_axis_1e-16_ohm_m2": 13.2, "resistivity_times_mean_free_path_along_worst_axis_1e-16_ohm_m2": 23.0}, "ground_state": {"method": "r²SCAN", "program": "dft", "energy_above_hull_meV_per_atom": 0, "magnetic_order": "antiferromagnetic"}, "notes_on_the_results": {"notes": ["The plasma frequency is 3.74 eV in the ab plane and 2.40 along c, with a root mean square of 3.35. On their own k-mesh, these sums have 0.64 states per eV and atom at the Fermi level.", "The resistivity times λ is 13.2 × 10⁻¹⁶ Ω m² in the ab plane and 23.0 along c, with a harmonic mean of 15.4."]}, "run_times": {"this_property": ["r²SCAN single point with band energies, 11 runs (16 atoms, 392 k-points, spin-polarised): from 27 s (bands at 40 k-points) to 69 s (bands at 292 k-points) on 16 vCPUs (AMD EPYC), summing to 9.7 min.", "BoltzTraP2, band interpolation and Boltzmann transport, 4 runs (16 atoms, 28 bands): from 5 s (40 irreducible k-points) to 12 s (585 irreducible k-points) on 4 vCPUs (AMD EPYC), summing to 29 s.", "Together these used 2.6 vCPU-hours."]}}